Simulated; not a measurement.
{"property": "capture of carriers at a defect's level", "host": "silicon", "formula": "Si", "space_group": "Fd-3m", "defect": "Se on a site of Si next to a vacancy of Si", "symbol": "Se_Si–v_Si", "level": "(0/-1)", "series": ["Capture at the levels of Se_Si–v_Si in silicon", "Capture at the (0/-1) level of Se_Si in silicon, alone and with a neighbouring defect", "Capture at the (0/-1) level of v_Si in silicon, alone and with a neighbouring defect"], "method": "Every value is calculated by DFT, and not measured, in our plane-wave PAW DFT code. Each is under its method's name: the screened hybrid HSE06; DD-r²SCAN, which is r²SCAN with a share of 1/ε∞ = 0.089 of unscreened exact exchange; the middle-range hybrid HISS; or plain r²SCAN, whose gap is too narrow. The cell has 216 sites, on r²SCAN's lattice, with a shifted 2×2×2 k-mesh and smooth cutoffs centred on 300 eV (HSE06 and HISS) and 450 eV (DD-r²SCAN and r²SCAN). Each charge's start came from a search of many sites, shapes and spins in r²SCAN and HSE06, on an earlier build. HSE06 relaxed those starts. To find two states that a downhill path joins, one charge's structure is then given the other charge and relaxed. Each method relaxed both states at those spins, and followed each along the line through the minima, with closed shells kept unpolarised. Lower electronic states were searched for at both minima's structures, and not at the other points. The points take a looser SCF tolerance than the default, which moved a test's energy by under 0.2 meV. Where the carrier leaves its orbital on the defect, the difference of the two curves is extended as a straight line. Levels have Kumagai and Oba's correction (Phys. Rev. B 89, 195205), and count from that method's own band edges. Cross-sections follow Alkauskas, Yan and Van de Walle (Phys. Rev. B 90, 075202), on each method's anharmonic curves. All take HSE06's electron–phonon coupling with the bands within 26 meV of the edge, uncorrected for the cell's charge, and a point charge's Sommerfeld factor at HSE06's harmonic mean mass. That analysis is by our own code. There is no spin–orbit coupling, dispersion term, vibrational entropy or narrowing of the gap by vibrations.", "lab_check": {"result": "This kind missed most of the marks that were set before it was compared with measurements. Only its levels passed. The figures are HSE06's, mostly for Si, Ge and GaN, and no gate oxide or silicon nitride was checked.", "levels": "Passed in HSE06 and DD-r²SCAN, and missed in the other two. 55 of 57 were found, and missed by 0.13 eV on average (10% of the gap), and by up to 0.67. DD-r²SCAN's missed by 0.13, HISS's by 0.18 and r²SCAN's by 0.28. Differences within a host missed by 0.14 eV, which is 90% of their mean size, though those over 0.2 eV had the right sign in 93% of pairs. The only three in oxides (Ga₂O₃ and ZnO) were all about 0.4 eV too shallow (34 to 71% of their depth). HSE06's gaps of GaN and AlN are 8% too narrow, and the other hybrids' 5 to 16% too wide. Oxides' gaps may be further off.", "relaxation_energies": "Missed. 20 were too large by 0.17 eV on average (53% of the measured mean), as an offset and not a factor, and the other hybrids' were larger still. In GaN about 0.07 eV of that comes from how the measured ones are defined. Changes within a host were good to 28%, and those over 0.1 eV had the right sign in 96% of pairs. Ten phonon energies were 37% too low, largely as they leave out the ions beyond the cell.", "light": "Missed. All 16 energies were too low, by 0.45 eV on average (17%; DD-r²SCAN's missed by 12% and HISS's by 11%) and by up to 1.3 in ZnO, though changes over 0.2 eV within a host all had the right sign. Ten widths in GaN were within 11% on average, but their order was unreliable.", "cross_sections": "Missed badly. 30 of 44 got a value. The 16 that release under three times their relaxation energy were off by a median factor of 10, and by up to 10⁵. The other 14 were off by a median factor of about 6,000, and by up to 10¹⁰ or more, nearly all too low, as were all 7 at attractive centres.", "barriers": "Missed. The cross-sections' own had a value for only 11, which missed by 0.02 eV on average, or as much as their size. Of the 16 classical barriers on the curves, 8 were under 0.1 eV, and the rest were 0.12 to 2.3 eV. So a high barrier or a small cross-section here doesn't show that the real capture is slow."}, "known_error": "A random sample, of 69 levels of 25 defects, was repeated in HSE06 in a cell about twice as large, at one k-point. In gaps over 2 eV the levels moved by 0.3% of the gap on average, the relaxation energies by 1.5% of their mean and the barriers by 5% of theirs. In narrower gaps those were 1.3%, 7% and 27%, the last mostly in a few cases. Cross-sections typically moved under twofold, but at worst by over 10⁵ (in Ge). By the later, fuller set of those repeats, about one in nine distances between the minima, and one in seven Huang–Rhys factors, moved by 10% or more. Searching 26 crossings in all coordinates changed their barriers by about 20% of their mean, and lowered 5 by over 0.1 eV. In a small cell, VASP's HSE06 repeated 172 sums of the two relaxation energies to 0.3% of their mean in the wider gaps, and to 0.5% in the narrower. In one more it ended in another electronic state, and was 55% higher. A barrier that rests on an extended curve is rough. Searching 61 defects again, with three times the random moves, found a lower state at 7 of their 183 stable charges (4%).", "definitions": "Q is the mass-weighted distance along the straight line from the higher charge's minimum (x = 0) to the lower's (x = 1). A charge's relaxation energy is its energy at the other's structure above its own minimum. Its phonon energy is from the cell's curvature along Q about that minimum, and its Huang–Rhys factor counts the phonons in its relaxation. A barrier on the curves is the least classical energy at which the two states meet, with the carrier at its band's edge. Tunnelling or a crossing off the line can make a real activation energy far lower, and a repulsive centre's field adds to it. Marcus's is (released − λ)²/4λ, for the mean relaxation energy λ, where the two are within twofold. A capture is inverted if it releases more than the final charge's relaxation energy. Light's energies are vertical ones, between the level and that band's edge. They're given where they lie in the gap and both charges keep the carrier on the defect, and don't show that it glows. A width is at half height, for a Gaussian. It takes one vibration along the line for all those in the cell, and so is narrower than they would give wherever soft and stiff ones both take part. A cross-section is for direct capture by many phonons alone, into one final structure, and is the coefficient over √(3kT/m), with the density-of-states mass. It leaves out capture through excited or hydrogen-like states, other vibrations, Auger capture and light, so a real one can be far larger. The carrier is taken to be in its band, though many oxides trap holes by themselves. A host's atom between the sites, with an empty site beside it, has sometimes just swung aside by about 1 Å, with its bonds whole. A small v is a vacancy.", "notes_with_values_in_HSE06_unless_they_name_another_method": ["Some of these results are doubtful; see the notes after them."], "band_gap_eV": {"HSE06": 1.14, "DD-r²SCAN": 1.15, "HISS": 1.42, "r²SCAN": 0.77}, "level_above_valence_band_eV": {"HSE06": 1.03, "DD-r²SCAN": 1.06, "HISS": 1.37, "r²SCAN": 0.82}, "distance_between_the_minima_u½Å": {"HSE06": 2.3, "DD-r²SCAN": 2.14, "HISS": 2.16, "r²SCAN": 2.07}, "longest_move_of_an_atom_Å": {"HSE06": 0.2, "DD-r²SCAN": 0.19, "HISS": 0.19, "r²SCAN": 0.18}, "states": [{"charge": 0, "net_spin_μB": 2, "structure_in_HSE06": "One Se lies on a 4-fold site of Si, with 3 Si at 2.43 Å. A 4-fold site of Si is empty, 2.34 Å from the Se.", "relaxation_energy_eV": {"HSE06": 0.2, "DD-r²SCAN": 0.19, "HISS": 0.21, "r²SCAN": 0.16}, "phonon_energy_meV": {"HSE06": 18, "DD-r²SCAN": 19, "HISS": 20, "r²SCAN": 18}, "Huang_Rhys_factor": {"HSE06": 11.0, "DD-r²SCAN": 10.0, "HISS": 11.0, "r²SCAN": 9.1}}, {"charge": -1, "net_spin_μB": 1, "structure_in_HSE06": "One Se lies on a 4-fold site of Si, with 3 Si at 2.43 Å. A 4-fold site of Si is empty, 2.31 Å from the Se.", "relaxation_is_a_rough_one_from_an_extended_curve_in": "r²SCAN", "relaxation_energy_eV": {"HSE06": 0.17, "DD-r²SCAN": 0.16, "HISS": 0.17, "r²SCAN": 0.13}, "phonon_energy_meV": {"HSE06": 17, "DD-r²SCAN": 17, "HISS": 18, "r²SCAN": 17}, "Huang_Rhys_factor": {"HSE06": 9.9, "DD-r²SCAN": 8.9, "HISS": 9.4, "r²SCAN": 7.7}}], "electron_capture": {"reaction": "Se_Si–v_Si(0) + e⁻ → Se_Si–v_Si(-1)", "centre": "neutral", "energy_released_eV": {"HSE06": 0.11, "DD-r²SCAN": 0.09, "HISS": 0.05, "r²SCAN": -0.04}, "barrier_on_the_curves_eV": {"HSE06": 0.01, "DD-r²SCAN": 0.01, "HISS": 0.02, "r²SCAN": 0.06}, "Marcus's_barrier_eV": {"HSE06": 0.01, "DD-r²SCAN": 0.01, "HISS": 0.03, "r²SCAN": 0.06}, "absorbed_light_that_frees_the_carrier_eV": {"HSE06": 0.31, "DD-r²SCAN": 0.27, "HISS": 0.26, "r²SCAN": 0.12}, "direct_multiphonon_cross_section_at_300_K_cm²": {"HSE06": 2.3e-15, "DD-r²SCAN": 1.8e-15, "HISS": 6.7e-16, "r²SCAN": 5.3e-17}, "its_range_among_the_hybrids_in_decades": 0.5, "in_HSE06": {"coupling_eV_per_u½Å": 0.0096, "coupling_taken_at": "Se_Si–v_Si(-1)", "Sommerfeld_factor_at_300_K": 1.0, "coefficient_at_300_K_cm³_per_s": 4.7e-08, "cross_section_cm²": {"150 K": 3.6e-15, "450 K": 1.7e-15}, "its_activation_energy_near_300_K_eV": -0.02}}, "hole_capture": {"reaction": "Se_Si–v_Si(-1) + h⁺ → Se_Si–v_Si(0)", "centre": "attractive", "energy_released_eV": {"HSE06": 1.03, "DD-r²SCAN": 1.06, "HISS": 1.37, "r²SCAN": 0.82}, "barrier_rests_on_an_extended_curve_in": "HSE06, DD-r²SCAN, HISS and r²SCAN", "barrier_on_the_curves_eV": {"HSE06": "1.3 to over 2.5, by where the extension begins", "DD-r²SCAN": "1.5 to over 2.5, by where the extension begins", "HISS": "over 2.5", "r²SCAN": 1.04}, "Marcus's_barrier_eV": {"HSE06": 0.94, "DD-r²SCAN": 1.16, "HISS": 1.82, "r²SCAN": 0.77}, "emitted_light_eV": {"HSE06": 0.82, "DD-r²SCAN": 0.88, "HISS": 1.16, "r²SCAN": 0.65}, "its_width_at_0_K_eV": {"HSE06": 0.14, "DD-r²SCAN": 0.14, "HISS": 0.16, "r²SCAN": 0.13}, "doubts_on_the_cross_section": "An attractive centre often captures much faster through its hydrogen-like states.", "direct_multiphonon_cross_section_at_300_K_cm²": {"HISS": "under 1e-24", "r²SCAN": 2.4e-23}, "in_HSE06": {"coupling_eV_per_u½Å": 0.013, "coupling_taken_at": "Se_Si–v_Si(0)", "Sommerfeld_factor_at_300_K": 6.9}}, "agreement_between_methods": {"the_level_lies": {"in the gap's upper half": "HSE06, DD-r²SCAN and HISS", "outside the gap": "r²SCAN"}, "the_lower_barrier_on_the_curves_is": {"the electron's": "HISS and r²SCAN"}, "the_electron's_capture_is": {"not inverted": "HSE06, DD-r²SCAN, HISS and r²SCAN"}, "the_hole's_capture_is": {"inverted": "HSE06, DD-r²SCAN, HISS and r²SCAN"}, "range_of_λ_among_the_hybrids_as_percent_of_its_mean": 11}, "atoms_in_HSE06": {"orbital_that_takes_the_carrier": "By Löwdin's projections at x = 0.5 and one k-point, which can make like atoms differ, it has 38% on Si3 (mostly p), 8% on Si1 (mostly p) and 8% on Si2 (mostly p), and 9% on the half of the atoms that is furthest from the defect.", "bonds_and_near_distances_that_change_most_Å_from_0_to_-1": ["Si2–Si1 3.456 → 3.067", "Si2–Se1 3.705 → 3.581", "Si1–Se1 3.705 → 3.582", "Si7–Si2 2.374 → 2.432", "Si1–Si8 2.374 → 2.432", "Si14–Si8 2.374 → 2.398", "Si7–Si13 2.374 → 2.398", "Si11–Si9 2.374 → 2.355", "Si12–Si10 2.374 → 2.355"], "shortest_distances_between_a_vacancy's_neighbours_Å": ["Si–Si 3.46 → 3.07 (3.85 in the perfect crystal)", "Si–Si 3.46 → 3.36 (3.85 in the perfect crystal)", "Si–Si 3.46 → 3.36 (3.85 in the perfect crystal)", "Si–Se 3.70 → 3.58 (3.85 in the perfect crystal)", "Si–Se 3.70 → 3.58 (3.85 in the perfect crystal)", "Si–Se 3.71 → 3.59 (3.85 in the perfect crystal)"], "columns": "atom | place at x = 0, in Å from the defect's middle | move to x = 1, in Å | moments at x = 0 and 1, in μB", "nearest_atoms": ["Se1 | -0.68 0.67 -0.68 | 0.01 -0.01 0.01 | 0.03 0.02", "Si1 | 1.94 0.50 1.94 | 0.01 -0.10 -0.17 | 0.34 0.22", "Si2 | 1.94 -1.94 -0.50 | 0.01 0.17 0.10 | 0.34 0.22", "Si3 | -0.50 -1.94 1.94 | -0.01 0.06 -0.07 | 0.34 0.02", "Si4 | -2.10 -0.67 -2.10 | 0.00 -0.01 0.02 | 0.00 0.00", "Si5 | 0.67 2.10 -2.10 | 0.01 -0.01 0.01 | 0.00 0.00", "Si6 | -2.10 2.10 0.67 | 0.00 -0.02 0.01 | 0.00 0.00", "Si7 | 0.71 -3.34 -1.97 | 0.03 0.08 0.09 | 0.05 0.06", "Si8 | 0.71 1.97 3.35 | 0.03 -0.09 -0.08 | 0.05 0.06", "Si9 | -1.97 -3.35 0.71 | -0.02 0.00 0.06 | 0.05 0.01", "Si10 | -1.97 -0.71 3.35 | -0.02 -0.06 0.00 | 0.05 0.01", "Si11 | -3.38 -4.73 2.02 | -0.03 -0.02 0.00 | 0.03 0.00", "Si12 | -3.38 -2.02 4.73 | -0.03 0.00 0.02 | 0.03 0.00", "Si13 | 2.02 -4.73 -3.38 | -0.02 0.04 0.04 | 0.03 0.04", "Si14 | 2.02 3.38 4.73 | -0.01 -0.04 -0.04 | 0.03 0.04"]}, "curves_in_HSE06": {"columns": "x | Q in u½Å | the cell's energy in eV above its own minimum, of Se_Si–v_Si(0) | of Se_Si–v_Si(-1). Brackets mark a point that the curve leaves out, as one charge's electrons are changing their state there or before it, and a dash one that wasn't obtained.", "points": ["-3.45 | -7.91 | 2.601 | –", "-2.54 | -5.84 | 1.403 | –", "-1.68 | -3.85 | 0.604 | –", "-0.82 | -1.89 | 0.143 | (0.348)", "0.00 | 0.00 | 0.000 | 0.172", "0.25 | 0.57 | 0.013 | 0.099", "0.50 | 1.15 | 0.052 | 0.045", "0.75 | 1.72 | 0.116 | 0.011", "1.00 | 2.30 | 0.204 | 0.000", "1.87 | 4.29 | 0.711 | 0.168", "2.59 | 5.95 | (1.445) | 0.680", "3.14 | 7.21 | (2.372) | 1.501", "3.60 | 8.26 | – | 2.715"]}, "host_crystal": {"primitive_cell_Å": ["0.0000 2.7221 -2.7221", "-2.7221 -2.7221 0.0000", "0.0000 2.7221 2.7221"], "supercell_matrix": [[-3, -6, -3], [-3, 0, 3], [-3, 0, -3]], "nearest_image_Å": 16.3, "means_over_directions_in_HSE06": {"optical_permittivity": 11.22, "static_permittivity": 11.2}, "masses_of_one_band_and_valley_in_HSE06": {"electron": {"density_of_states": 0.32, "harmonic_mean": 0.26}, "hole": {"density_of_states": 0.57, "harmonic_mean": 0.22}}}, "notes_on_the_results": {"notes_with_values_in_HSE06_unless_they_name_another_method": ["Se_Si–v_Si(0) has parallel spins that are shared among several atoms, which a hybrid's single determinant may favour too much.", "In the search for starts Se_Si–v_Si(0) had another spin within 0.1 eV, so its spin is undecided.", "In HSE06 and DD-r²SCAN the range of the hole's barrier includes an extension from a point at which two orbitals seem to mix, which tends to be too high.", "In r²SCAN the level lies outside the gap, so one of the two charges would give up its carrier to a band."]}, "run_times": ["HSE06 relaxation and search for lower electronic states in our DFT code, 3 runs (215 atoms): 31 to 36 s each on one H200.", "HSE06 in our DFT code: both charges' relaxations, the points of both curves, and the searches for lower electronic states (215 atoms): 369 s on one H200.", "HSE06 relaxation of the perfect supercell, and band edges in the primitive cell, in our DFT code (216 atoms): 23 s on one H200.", "HSE06 electron–phonon couplings with the band edges in our DFT code (215 atoms): 262 s on one H200.", "DD-r²SCAN in our DFT code: both charges' relaxations, the points of both curves, and the searches for lower electronic states (215 atoms): 795 s on one H200.", "DD-r²SCAN relaxation of the perfect supercell, and band edges in the primitive cell, in our DFT code (216 atoms): 22 s on one H200.", "HISS in our DFT code: both charges' relaxations, the points of both curves, and the searches for lower electronic states (215 atoms): 371 s on one H200.", "HISS relaxation of the perfect supercell, and band edges in the primitive cell, in our DFT code (216 atoms): 29 s on one H100.", "r²SCAN in our DFT code: both charges' relaxations, the points of both curves, and the searches for lower electronic states (215 atoms): 7,320 s on 32 vCPUs (Intel Xeon).", "r²SCAN relaxation of the perfect supercell, and band edges in the primitive cell, in our DFT code (216 atoms): 46 s on 32 vCPUs (AMD EPYC)."]}